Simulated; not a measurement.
{"material": "amorphous P₂Zr₂O₉ on 4H-SiC", "family": "amorphous insulators on GaN and silicon carbide", "design": {"channel": "4H-SiC", "host": "P", "guest": "Zr", "share": 0.5, "nitrogen": 0}, "what": "one periodic stack of amorphous P₂Zr₂O₉ and 4H-SiC(0001), with two interfaces", "formula": "Zr16C120H24O84P16Si120", "method": "Quenched from the melt with the learned potential PET-MAD, and partly relaxed in r²SCAN with the channel's inner planes held. The barriers use this stack's line-up, HSE06 edges for the channel, and dielectric-dependent PBE0 edges for the vibrating glass. The channel is two mirrored halves, whose backs are capped with hydrogen and face each other across a gap.", "check_against_measurements": {"summary": "Barriers for holes were compared with 18 photoemission values from three groups, mostly of simple oxides on GaN. A change of insulator within one group's values was 0.63 eV off, against 1.03 eV for predicting no change, but among the metal oxides alone it was hardly better than predicting no change. Barriers for electrons failed the same check (1.6 eV off, no better than no change), and oxynitrides, the interface's own dipole and the other properties are unchecked.", "properties": {"barrier for holes": {"bar": "missed, with an error in a change of 0.63 eV, where 0.5 was allowed and predicting no change gives 1.03", "least_change_taken_as_resolved": "0.65 eV"}}, "failed": {"barrier for electrons": "an error in a change of 1.63 eV, against a bar of 0.50 and 1.60 for predicting no change"}}, "known_limit": "Against 12 measured cases on GaN and SiC, ten of this method's conduction edges were within about 0.8 eV, as often high as low. MgO's was about 3 eV too low, and that of an oxide of Al and Ti 1.5 eV too high. So a change in the barrier for electrons between insulators was no better than predicting none.", "caveats": ["By our own rule, a cell is partly crystallised if its cations' strongest Bragg peak is over half a perfect crystal's. Glassy ones have 0.15 to 0.4 of it, and some lie between.", "The hybrid's gaps of these glasses can miss those of real films by about 2 eV either way. Silica's is 9.9 eV against a measured 8.9 (Afanas'ev and Stesmans, 2000), and MgO's barriers on GaN are 2.3 eV for holes and 0.1 for electrons, against a measured 1.2 and 2.8 (Supardan and colleagues, 2019)."], "quench_ps": 13.8, "partly_crystallised": false, "strongest_bragg_peak_of_the_cations": 0.269, "barriers_ev": {"electrons": 1.712, "holes": 2.763}, "r2scan_gap_at_one_k_point_ev": 2.304, "largest_force_left_ev_angstrom": 0.182, "structure_from_learned_potential": {"lattice_angstrom": [[9.228, 5.328, 0.0], [-9.228, 5.328, 0.0], [0.0, 0.0, 46.988]], "sites_fractional": [["Si", 0.9977, 0.4996, 0.5796], ["Si", 0.1628, 0.8294, 0.5823], ["Si", 0.0009, 0.0008, 0.5823], ["Si", 0.1625, 0.3356, 0.5851], ["Si", 0.3291, 0.6652, 0.5817], ["Si", 0.3306, 0.1743, 0.5836], ["Si", 0.5012, 0.5024, 0.5843], ["Si", 0.6663, 0.8334, 0.5844], ["Si", 0.5, 0.0061, 0.5845], ["Si", 0.6672, 0.3363, 0.5844], ["Si", 0.8301, 0.6655, 0.5845], ["Si", 0.8356, 0.1652, 0.5852], ["C", 0.166, 0.6673, 0.5679], ["C", 0.3304, 0.0021, 0.5718], ["C", 0.1654, 0.1707, 0.5698], ["C", 0.3322, 0.5003, 0.5706], ["C", 0.498, 0.8356, 0.5715], ["C", 0.4995, 0.3343, 0.57], ["C", 0.6663, 0.6687, 0.5699], ["C", 0.8317, 0.9992, 0.5699], ["C", 0.668, 0.1676, 0.5713], ["C", 0.8319, 0.5011, 0.5693], ["C", 0.999, 0.8315, 0.5701], ["C", 0.9969, 0.332, 0.5696], ["Si", 0.1666, 0.6668, 0.5285], ["Si", 0.3329, 0.0008, 0.5302], ["Si", 0.1667, 0.1681, 0.5298], ["Si", 0.3331, 0.4996, 0.5301], ["Si", 0.5002, 0.834, 0.5302], ["Si", 0.4999, 0.3337, 0.53], ["Si", 0.6668, 0.6672, 0.5301], ["Si", 0.8327, 0.9998, 0.53], ["Si", 0.6673, 0.1669, 0.5305], ["Si", 0.8323, 0.5001, 0.5295], ["Si", 0.9993, 0.8324, 0.5298], ["Si", 0.9991, 0.3321, 0.5296], ["C", 0.1667, 0.5, 0.5164], ["C", 0.3333, 0.8333, 0.5164], ["C", 0.1667, 1.0, 0.5164], ["C", 0.3333, 0.3333, 0.5164], ["C", 0.5, 0.6667, 0.5164], ["C", 0.5, 0.1667, 0.5164], ["C", 0.6667, 0.5, 0.5164], ["C", 0.8333, 0.8333, 0.5164], ["C", 0.6667, 1.0, 0.5164], ["C", 0.8333, 0.3333, 0.5164], ["C", 0.0, 0.6667, 0.5164], ["C", 0.0, 0.1667, 0.5164], ["Si", 0.1667, 0.5, 0.4761], ["Si", 0.3333, 0.8333, 0.4761], ["Si", 0.1667, 1.0, 0.4761], ["Si", 0.3333, 0.3333, 0.4761], ["Si", 0.5, 0.6667, 0.4761], ["Si", 0.5, 0.1667, 0.4761], ["Si", 0.6667, 0.5, 0.4761], ["Si", 0.8333, 0.8333, 0.4761], ["Si", 0.6667, 1.0, 0.4761], ["Si", 0.8333, 0.3333, 0.4761], ["Si", 0.0, 0.6667, 0.4761], ["Si", 0.0, 0.1667, 0.4761], ["C", 0.1667, 0.6667, 0.4626], ["C", 0.3333, 0.0, 0.4626], ["C", 0.1667, 0.1667, 0.4626], ["C", 0.3333, 0.5, 0.4626], ["C", 0.5, 0.8333, 0.4626], ["C", 0.5, 0.3333, 0.4626], ["C", 0.6667, 0.6667, 0.4626], ["C", 0.8333, 0.0, 0.4626], ["C", 0.6667, 0.1667, 0.4626], ["C", 0.8333, 0.5, 0.4626], ["C", 0.0, 0.8333, 0.4626], ["C", 0.0, 0.3333, 0.4626], ["Si", 0.1667, 0.6667, 0.4225], ["Si", 0.3333, 0.0, 0.4225], ["Si", 0.1667, 0.1667, 0.4225], ["Si", 0.3333, 0.5, 0.4225], ["Si", 0.5, 0.8333, 0.4225], ["Si", 0.5, 0.3333, 0.4225], ["Si", 0.6667, 0.6667, 0.4225], ["Si", 0.8333, 0.0, 0.4225], ["Si", 0.6667, 0.1667, 0.4225], ["Si", 0.8333, 0.5, 0.4225], ["Si", 0.0, 0.8333, 0.4225], ["Si", 0.0, 0.3333, 0.4225], ["C", 1.0, 0.5, 0.4092], ["C", 0.1667, 0.8333, 0.4092], ["C", 0.0, 0.0, 0.4092], ["C", 0.1667, 0.3333, 0.4092], ["C", 0.3333, 0.6667, 0.4092], ["C", 0.3333, 0.1667, 0.4092], ["C", 0.5, 0.5, 0.4092], ["C", 0.6667, 0.8333, 0.4092], ["C", 0.5, 1.0, 0.4092], ["C", 0.6667, 0.3333, 0.4092], ["C", 0.8333, 0.6667, 0.4092], ["C", 0.8333, 0.1667, 0.4092], ["Si", 1.0, 0.5, 0.3689], ["Si", 0.1667, 0.8333, 0.3689], ["Si", 0.0, 0.0, 0.3689], ["Si", 0.1667, 0.3333, 0.3689], ["Si", 0.3333, 0.6667, 0.3689], ["Si", 0.3333, 0.1667, 0.3689], ["Si", 0.5, 0.5, 0.3689], ["Si", 0.6667, 0.8333, 0.3689], ["Si", 0.5, 1.0, 0.3689], ["Si", 0.6667, 0.3333, 0.3689], ["Si", 0.8333, 0.6667, 0.3689], ["Si", 0.8333, 0.1667, 0.3689], ["C", 0.1667, 0.6667, 0.3555], ["C", 0.3333, 0.0, 0.3555], ["C", 0.1667, 0.1667, 0.3555], ["C", 0.3333, 0.5, 0.3555], ["C", 0.5, 0.8333, 0.3555], ["C", 0.5, 0.3333, 0.3555], ["C", 0.6667, 0.6667, 0.3555], ["C", 0.8333, 0.0, 0.3555], ["C", 0.6667, 0.1667, 0.3555], ["C", 0.8333, 0.5, 0.3555], ["C", 0.0, 0.8333, 0.3555], ["C", 0.0, 0.3333, 0.3555], ["H", 0.1667, 0.6667, 0.3327], ["H", 0.3333, 0.0, 0.3327], ["H", 0.1667, 0.1667, 0.3327], ["H", 0.3333, 0.5, 0.3327], ["H", 0.5, 0.8333, 0.3327], ["H", 0.5, 0.3333, 0.3327], ["H", 0.6667, 0.6667, 0.3327], ["H", 0.8333, 0.0, 0.3327], ["H", 0.6667, 0.1667, 0.3327], ["H", 0.8333, 0.5, 0.3327], ["H", 0.0, 0.8333, 0.3327], ["H", 0.0, 0.3333, 0.3327], ["Si", 0.0034, 0.5019, 0.0036], ["Si", 0.1694, 0.834, 0.0029], ["Si", 0.0034, 0.0049, 0.9987], ["Si", 0.1811, 0.342, 0.9991], ["Si", 0.3363, 0.6742, 0.0024], ["Si", 0.3313, 0.1614, 0.9984], ["Si", 0.5032, 0.5047, 0.0022], ["Si", 0.6663, 0.836, 0.9991], ["Si", 0.5037, 0.9995, 0.9991], ["Si", 0.6649, 0.3385, 0.998], ["Si", 0.8426, 0.6691, 0.0011], ["Si", 0.8378, 0.172, 0.9977], ["C", 0.1677, 0.6682, 0.0159], ["C", 0.337, 0.0003, 0.0132], ["C", 0.17, 0.1707, 0.0125], ["C", 0.3375, 0.5058, 0.0144], ["C", 0.5044, 0.837, 0.0148], ["C", 0.4973, 0.3325, 0.0127], ["C", 0.6742, 0.6706, 0.0124], ["C", 0.8351, 0.0035, 0.0117], ["C", 0.67, 0.1717, 0.0113], ["C", 0.8337, 0.4996, 0.0141], ["C", 0.0035, 0.8385, 0.0139], ["C", 0.0076, 0.3352, 0.012], ["Si", 0.167, 0.6672, 0.055], ["Si", 0.3344, 0.0004, 0.0535], ["Si", 0.1673, 0.1677, 0.053], ["Si", 0.3335, 0.5003, 0.0542], ["Si", 0.5012, 0.8345, 0.054], ["Si", 0.4991, 0.3324, 0.0532], ["Si", 0.6684, 0.6678, 0.0534], ["Si", 0.8333, 0.0008, 0.0527], ["Si", 0.6673, 0.1675, 0.0525], ["Si", 0.8325, 0.4995, 0.054], ["Si", 0.0003, 0.8345, 0.0539], ["Si", 0.0015, 0.3328, 0.0533], ["C", 0.1667, 0.5, 0.0669], ["C", 0.3333, 0.8333, 0.0669], ["C", 0.1667, 1.0, 0.0669], ["C", 0.3333, 0.3333, 0.0669], ["C", 0.5, 0.6667, 0.0669], ["C", 0.5, 0.1667, 0.0669], ["C", 0.6667, 0.5, 0.0669], ["C", 0.8333, 0.8333, 0.0669], ["C", 0.6667, 1.0, 0.0669], ["C", 0.8333, 0.3333, 0.0669], ["C", 0.0, 0.6667, 0.0669], ["C", 0.0, 0.1667, 0.0669], ["Si", 0.1667, 0.5, 0.1072], ["Si", 0.3333, 0.8333, 0.1072], ["Si", 0.1667, 1.0, 0.1072], ["Si", 0.3333, 0.3333, 0.1072], ["Si", 0.5, 0.6667, 0.1072], ["Si", 0.5, 0.1667, 0.1072], ["Si", 0.6667, 0.5, 0.1072], ["Si", 0.8333, 0.8333, 0.1072], ["Si", 0.6667, 1.0, 0.1072], ["Si", 0.8333, 0.3333, 0.1072], ["Si", 0.0, 0.6667, 0.1072], ["Si", 0.0, 0.1667, 0.1072], ["C", 0.1667, 0.6667, 0.1206], ["C", 0.3333, 0.0, 0.1206], ["C", 0.1667, 0.1667, 0.1206], ["C", 0.3333, 0.5, 0.1206], ["C", 0.5, 0.8333, 0.1206], ["C", 0.5, 0.3333, 0.1206], ["C", 0.6667, 0.6667, 0.1206], ["C", 0.8333, 0.0, 0.1206], ["C", 0.6667, 0.1667, 0.1206], ["C", 0.8333, 0.5, 0.1206], ["C", 0.0, 0.8333, 0.1206], ["C", 0.0, 0.3333, 0.1206], ["Si", 0.1667, 0.6667, 0.1608], ["Si", 0.3333, 0.0, 0.1608], ["Si", 0.1667, 0.1667, 0.1608], ["Si", 0.3333, 0.5, 0.1608], ["Si", 0.5, 0.8333, 0.1608], ["Si", 0.5, 0.3333, 0.1608], ["Si", 0.6667, 0.6667, 0.1608], ["Si", 0.8333, 0.0, 0.1608], ["Si", 0.6667, 0.1667, 0.1608], ["Si", 0.8333, 0.5, 0.1608], ["Si", 0.0, 0.8333, 0.1608], ["Si", 0.0, 0.3333, 0.1608], ["C", 1.0, 0.5, 0.174], ["C", 0.1667, 0.8333, 0.174], ["C", 0.0, 0.0, 0.174], ["C", 0.1667, 0.3333, 0.174], ["C", 0.3333, 0.6667, 0.174], ["C", 0.3333, 0.1667, 0.174], ["C", 0.5, 0.5, 0.174], ["C", 0.6667, 0.8333, 0.174], ["C", 0.5, 1.0, 0.174], ["C", 0.6667, 0.3333, 0.174], ["C", 0.8333, 0.6667, 0.174], ["C", 0.8333, 0.1667, 0.174], ["Si", 1.0, 0.5, 0.2143], ["Si", 0.1667, 0.8333, 0.2143], ["Si", 0.0, 0.0, 0.2143], ["Si", 0.1667, 0.3333, 0.2143], ["Si", 0.3333, 0.6667, 0.2143], ["Si", 0.3333, 0.1667, 0.2143], ["Si", 0.5, 0.5, 0.2143], ["Si", 0.6667, 0.8333, 0.2143], ["Si", 0.5, 1.0, 0.2143], ["Si", 0.6667, 0.3333, 0.2143], ["Si", 0.8333, 0.6667, 0.2143], ["Si", 0.8333, 0.1667, 0.2143], ["C", 0.1667, 0.6667, 0.2278], ["C", 0.3333, 0.0, 0.2278], ["C", 0.1667, 0.1667, 0.2278], ["C", 0.3333, 0.5, 0.2278], ["C", 0.5, 0.8333, 0.2278], ["C", 0.5, 0.3333, 0.2278], ["C", 0.6667, 0.6667, 0.2278], ["C", 0.8333, 0.0, 0.2278], ["C", 0.6667, 0.1667, 0.2278], ["C", 0.8333, 0.5, 0.2278], ["C", 0.0, 0.8333, 0.2278], ["C", 0.0, 0.3333, 0.2278], ["H", 0.1667, 0.6667, 0.2505], ["H", 0.3333, 0.0, 0.2505], ["H", 0.1667, 0.1667, 0.2505], ["H", 0.3333, 0.5, 0.2505], ["H", 0.5, 0.8333, 0.2505], ["H", 0.5, 0.3333, 0.2505], ["H", 0.6667, 0.6667, 0.2505], ["H", 0.8333, 0.0, 0.2505], ["H", 0.6667, 0.1667, 0.2505], ["H", 0.8333, 0.5, 0.2505], ["H", 0.0, 0.8333, 0.2505], ["H", 0.0, 0.3333, 0.2505], ["P", 0.1573, 0.6569, 0.6299], ["O", 0.798, 0.4982, 0.8126], ["O", 0.0236, 0.4782, 0.7423], ["O", 0.4784, 0.3131, 0.6615], ["P", 0.3735, 0.4585, 0.9446], ["O", 0.6819, 0.9298, 0.6722], ["O", 0.0702, 0.8033, 0.7719], ["Zr", 0.947, 0.7147, 0.8905], ["P", 0.4491, 0.7813, 0.7283], ["O", 0.1612, 0.4023, 0.6825], ["O", 0.0138, 0.0092, 0.9644], ["O", 0.8561, 0.283, 0.7745], ["O", 0.1494, 0.3441, 0.619], ["O", 0.3909, 0.8493, 0.6584], ["O", 0.7841, 0.3507, 0.9161], ["O", 0.0015, 0.5756, 0.8739], ["Zr", 0.6662, 0.5024, 0.6457], ["O", 0.5727, 0.5112, 0.8283], ["O", 0.5379, 0.2975, 0.8827], ["O", 0.0813, 0.3557, 0.8929], ["O", 0.8524, 0.5817, 0.7371], ["O", 0.665, 0.8412, 0.6194], ["O", 0.3197, 0.1919, 0.6184], ["O", 0.614, 0.6353, 0.6663], ["O", 0.107, 0.6914, 0.8201], ["O", 0.023, 0.1585, 0.8568], ["Zr", 0.0839, 0.6993, 0.7396], ["O", 0.0102, 0.5219, 0.9682], ["Zr", 0.8117, 0.2991, 0.814], ["O", 0.3269, 0.4701, 0.847], ["O", 0.3873, 0.0488, 0.862], ["O", 0.5728, 0.935, 0.7266], ["O", 0.2229, 0.3658, 0.9624], ["Zr", 0.7487, 0.1362, 0.6938], ["Zr", 0.0193, 0.3546, 0.6521], ["O", 0.7724, 0.5341, 0.6858], ["P", 0.8974, 0.3222, 0.7425], ["O", 0.7471, 0.5965, 0.9085], ["Zr", 0.1596, 0.0782, 0.9323], ["O", 0.0896, 0.9057, 0.911], ["O", 0.13, 0.6105, 0.66], ["P", 0.7563, 0.5901, 0.7143], ["O", 0.571, 0.109, 0.6711], ["P", 0.8962, 0.0424, 0.8373], ["O", 0.606, 0.2317, 0.8353], ["O", 0.6253, 0.8442, 0.9041], ["O", 0.2233, 0.2086, 0.891], ["P", 0.3365, 0.1927, 0.6512], ["O", 0.6442, 0.8293, 0.9648], ["O", 0.656, 0.3624, 0.9642], ["P", 0.4885, 0.2201, 0.8548], ["P", 0.4533, 0.0056, 0.6516], ["P", 0.3976, 0.4161, 0.8271], ["O", 0.3264, 0.0389, 0.6552], ["P", 0.683, 0.5355, 0.8023], ["O", 0.8418, 0.3158, 0.6719], ["Zr", 0.6315, 0.403, 0.9223], ["O", 0.4979, 0.5242, 0.9674], ["O", 0.0225, 0.5195, 0.6152], ["O", 0.856, 0.1942, 0.963], ["O", 0.8131, 0.7621, 0.7128], ["O", 0.9433, 0.8812, 0.6685], ["P", 0.9688, 0.8713, 0.6999], ["O", 0.5091, 0.5083, 0.6182], ["Zr", 0.4838, 0.8164, 0.9406], ["Zr", 0.1382, 0.5788, 0.848], ["O", 0.8808, 0.6659, 0.9656], ["Zr", 0.8979, 0.2657, 0.9232], ["O", 0.4046, 0.3526, 0.9289], ["O", 0.4275, 0.938, 0.9077], ["O", 0.2109, 0.1773, 0.6683], ["O", 0.9919, 0.1195, 0.9129], ["O", 0.066, 0.8056, 0.7052], ["Zr", 0.4462, 0.4854, 0.7533], ["O", 0.9566, 0.9786, 0.8174], ["O", 0.7641, 0.1134, 0.8937], ["O", 0.3501, 0.4028, 0.7965], ["O", 0.3837, 0.5787, 0.9264], ["O", 0.6722, 0.3509, 0.6182], ["O", 0.3039, 0.7818, 0.8651], ["O", 0.0361, 0.6466, 0.9247], ["O", 0.5013, 0.9815, 0.9648], ["O", 0.565, 0.957, 0.8624], ["O", 0.1592, 0.7945, 0.6182], ["Zr", 0.9801, 0.7757, 0.8111], ["O", 0.4321, 0.6954, 0.7006], ["P", 0.0193, 0.6623, 0.9552], ["O", 0.8093, 0.1049, 0.8249], ["O", 0.2835, 0.3348, 0.7342], ["Zr", 0.8568, 0.9816, 0.6442], ["O", 0.9397, 0.1457, 0.6735], ["O", 0.1495, 0.8032, 0.9675], ["O", 0.0036, 0.9965, 0.6162], ["O", 0.4663, 0.6835, 0.7519], ["O", 0.0268, 0.013, 0.7156], ["P", 0.088, 0.2164, 0.8876], ["Zr", 0.1294, 0.2357, 0.7045], ["O", 0.3826, 0.2608, 0.8386], ["O", 0.9482, 0.7878, 0.8528], ["O", 0.2999, 0.6619, 0.6176], ["P", 0.4135, 0.9265, 0.8758], ["O", 0.9949, 0.3894, 0.8304], ["O", 0.7661, 0.6978, 0.7974], ["O", 0.7871, 0.9311, 0.8615], ["O", 0.7558, 0.2778, 0.727], ["O", 0.3313, 0.6858, 0.9685], ["O", 0.594, 0.4447, 0.7778], ["O", 0.3008, 0.7695, 0.7355], ["O", 0.5992, 0.5251, 0.7239], ["P", 0.6882, 0.9609, 0.8822], ["O", 0.853, 0.1601, 0.6199], ["Zr", 0.5174, 0.7392, 0.6611], ["O", 0.9473, 0.2214, 0.7287], ["O", 0.5017, 0.0288, 0.6196], ["O", 0.3094, 0.132, 0.9645], ["O", 0.8214, 0.6545, 0.6187]]}, "structure_after_r2scan": {"lattice_angstrom": [[9.228, 5.328, 0.0], [-9.228, 5.328, 0.0], [0.0, 0.0, 46.988]], "sites_fractional": [["Si", 0.9982, 0.4994, 0.5796], ["Si", 0.1631, 0.829, 0.582], ["Si", 0.0005, 0.0001, 0.5825], ["Si", 0.165, 0.3353, 0.5839], ["Si", 0.3305, 0.6657, 0.5811], ["Si", 0.3308, 0.1716, 0.5831], ["Si", 0.5003, 0.5006, 0.5833], ["Si", 0.6678, 0.8348, 0.5839], ["Si", 0.5001, 0.0036, 0.5835], ["Si", 0.6662, 0.3353, 0.5844], ["Si", 0.8292, 0.6647, 0.5845], ["Si", 0.8363, 0.1652, 0.585], ["C", 0.1659, 0.6669, 0.5677], ["C", 0.3309, 0.0008, 0.5714], ["C", 0.1658, 0.169, 0.5698], ["C", 0.3328, 0.5006, 0.57], ["C", 0.4989, 0.8352, 0.571], ["C", 0.4988, 0.3323, 0.5697], ["C", 0.666, 0.6684, 0.5699], ["C", 0.8333, 0.0001, 0.5696], ["C", 0.6681, 0.1673, 0.5714], ["C", 0.8321, 0.5005, 0.5696], ["C", 0.9986, 0.8311, 0.5703], ["C", 0.998, 0.3323, 0.5696], ["Si", 0.1664, 0.6667, 0.5285], ["Si", 0.3328, 0.0004, 0.53], ["Si", 0.1666, 0.1676, 0.5298], ["Si", 0.3333, 0.4997, 0.5298], ["Si", 0.5003, 0.8338, 0.53], ["Si", 0.4998, 0.333, 0.5299], ["Si", 0.6669, 0.6672, 0.53], ["Si", 0.8332, 0.0, 0.5299], ["Si", 0.6674, 0.1669, 0.5305], ["Si", 0.8323, 0.4999, 0.5297], ["Si", 0.9992, 0.8323, 0.5299], ["Si", 0.9991, 0.3321, 0.5296], ["C", 0.1667, 0.5, 0.5164], ["C", 0.3333, 0.8333, 0.5164], ["C", 0.1667, 1.0, 0.5164], ["C", 0.3333, 0.3333, 0.5164], ["C", 0.5, 0.6667, 0.5164], ["C", 0.5, 0.1667, 0.5164], ["C", 0.6667, 0.5, 0.5164], ["C", 0.8333, 0.8333, 0.5164], ["C", 0.6667, 1.0, 0.5164], ["C", 0.8333, 0.3333, 0.5164], ["C", 0.0, 0.6667, 0.5164], ["C", 0.0, 0.1667, 0.5164], ["Si", 0.1667, 0.5, 0.4761], ["Si", 0.3333, 0.8333, 0.4761], ["Si", 0.1667, 1.0, 0.4761], ["Si", 0.3333, 0.3333, 0.4761], ["Si", 0.5, 0.6667, 0.4761], ["Si", 0.5, 0.1667, 0.4761], ["Si", 0.6667, 0.5, 0.4761], ["Si", 0.8333, 0.8333, 0.4761], ["Si", 0.6667, 1.0, 0.4761], ["Si", 0.8333, 0.3333, 0.4761], ["Si", 0.0, 0.6667, 0.4761], ["Si", 0.0, 0.1667, 0.4761], ["C", 0.1667, 0.6667, 0.4626], ["C", 0.3333, 0.0, 0.4626], ["C", 0.1667, 0.1667, 0.4626], ["C", 0.3333, 0.5, 0.4626], ["C", 0.5, 0.8333, 0.4626], ["C", 0.5, 0.3333, 0.4626], ["C", 0.6667, 0.6667, 0.4626], ["C", 0.8333, 0.0, 0.4626], ["C", 0.6667, 0.1667, 0.4626], ["C", 0.8333, 0.5, 0.4626], ["C", 0.0, 0.8333, 0.4626], ["C", 0.0, 0.3333, 0.4626], ["Si", 0.1667, 0.6667, 0.4225], ["Si", 0.3333, 0.0, 0.4225], ["Si", 0.1667, 0.1667, 0.4225], ["Si", 0.3333, 0.5, 0.4225], ["Si", 0.5, 0.8333, 0.4225], ["Si", 0.5, 0.3333, 0.4225], ["Si", 0.6667, 0.6667, 0.4225], ["Si", 0.8333, 0.0, 0.4225], ["Si", 0.6667, 0.1667, 0.4225], ["Si", 0.8333, 0.5, 0.4225], ["Si", 0.0, 0.8333, 0.4225], ["Si", 0.0, 0.3333, 0.4225], ["C", 1.0, 0.5, 0.4092], ["C", 0.1667, 0.8333, 0.4092], ["C", 0.0, 0.0, 0.4092], ["C", 0.1667, 0.3333, 0.4092], ["C", 0.3333, 0.6667, 0.4092], ["C", 0.3333, 0.1667, 0.4092], ["C", 0.5, 0.5, 0.4092], ["C", 0.6667, 0.8333, 0.4092], ["C", 0.5, 1.0, 0.4092], ["C", 0.6667, 0.3333, 0.4092], ["C", 0.8333, 0.6667, 0.4092], ["C", 0.8333, 0.1667, 0.4092], ["Si", 1.0, 0.5, 0.3689], ["Si", 0.1667, 0.8333, 0.3689], ["Si", 0.0, 0.0, 0.3689], ["Si", 0.1667, 0.3333, 0.3689], ["Si", 0.3333, 0.6667, 0.3689], ["Si", 0.3333, 0.1667, 0.3689], ["Si", 0.5, 0.5, 0.3689], ["Si", 0.6667, 0.8333, 0.3689], ["Si", 0.5, 1.0, 0.3689], ["Si", 0.6667, 0.3333, 0.3689], ["Si", 0.8333, 0.6667, 0.3689], ["Si", 0.8333, 0.1667, 0.3689], ["C", 0.1667, 0.6667, 0.3555], ["C", 0.3333, 0.0, 0.3555], ["C", 0.1667, 0.1667, 0.3555], ["C", 0.3333, 0.5, 0.3555], ["C", 0.5, 0.8333, 0.3555], ["C", 0.5, 0.3333, 0.3555], ["C", 0.6667, 0.6667, 0.3555], ["C", 0.8333, 0.0, 0.3555], ["C", 0.6667, 0.1667, 0.3555], ["C", 0.8333, 0.5, 0.3555], ["C", 0.0, 0.8333, 0.3555], ["C", 0.0, 0.3333, 0.3555], ["H", 0.1667, 0.6667, 0.3327], ["H", 0.3333, 0.0, 0.3327], ["H", 0.1667, 0.1667, 0.3327], ["H", 0.3333, 0.5, 0.3327], ["H", 0.5, 0.8333, 0.3327], ["H", 0.5, 0.3333, 0.3327], ["H", 0.6667, 0.6667, 0.3327], ["H", 0.8333, 0.0, 0.3327], ["H", 0.6667, 0.1667, 0.3327], ["H", 0.8333, 0.5, 0.3327], ["H", 0.0, 0.8333, 0.3327], ["H", 0.0, 0.3333, 0.3327], ["Si", 0.0014, 0.4988, 0.0037], ["Si", 0.1675, 0.8306, 0.0025], ["Si", 0.0004, 0.0015, 0.999], ["Si", 0.1774, 0.3378, 0.9994], ["Si", 0.3334, 0.6694, 0.0028], ["Si", 0.3286, 0.1575, 0.9982], ["Si", 0.5004, 0.5006, 0.0017], ["Si", 0.6649, 0.8323, 0.9993], ["Si", 0.5015, 0.9958, 0.9987], ["Si", 0.6626, 0.3345, 0.9981], ["Si", 0.8403, 0.6658, 0.0007], ["Si", 0.8352, 0.1684, 0.9976], ["C", 0.1658, 0.6655, 0.0159], ["C", 0.3354, 0.9971, 0.013], ["C", 0.1678, 0.1674, 0.0126], ["C", 0.3355, 0.5019, 0.0145], ["C", 0.5024, 0.8337, 0.0148], ["C", 0.4954, 0.3296, 0.0125], ["C", 0.6717, 0.6666, 0.0121], ["C", 0.833, 0.0007, 0.0119], ["C", 0.6677, 0.1683, 0.0112], ["C", 0.8317, 0.4967, 0.014], ["C", 0.0016, 0.8354, 0.0136], ["C", 0.005, 0.3321, 0.012], ["Si", 0.1668, 0.6669, 0.055], ["Si", 0.334, 0.9996, 0.0534], ["Si", 0.167, 0.1671, 0.0531], ["Si", 0.3332, 0.4997, 0.0542], ["Si", 0.5008, 0.8341, 0.054], ["Si", 0.4985, 0.3317, 0.0531], ["Si", 0.668, 0.6669, 0.0533], ["Si", 0.8328, 0.0003, 0.0528], ["Si", 0.6667, 0.1667, 0.0525], ["Si", 0.832, 0.499, 0.0539], ["Si", 1.0, 0.8339, 0.0538], ["Si", 0.001, 0.3322, 0.0533], ["C", 0.1667, 0.5, 0.0669], ["C", 0.3333, 0.8333, 0.0669], ["C", 0.1667, 1.0, 0.0669], ["C", 0.3333, 0.3333, 0.0669], ["C", 0.5, 0.6667, 0.0669], ["C", 0.5, 0.1667, 0.0669], ["C", 0.6667, 0.5, 0.0669], ["C", 0.8333, 0.8333, 0.0669], ["C", 0.6667, 1.0, 0.0669], ["C", 0.8333, 0.3333, 0.0669], ["C", 0.0, 0.6667, 0.0669], ["C", 0.0, 0.1667, 0.0669], ["Si", 0.1667, 0.5, 0.1072], ["Si", 0.3333, 0.8333, 0.1072], ["Si", 0.1667, 1.0, 0.1072], ["Si", 0.3333, 0.3333, 0.1072], ["Si", 0.5, 0.6667, 0.1072], ["Si", 0.5, 0.1667, 0.1072], ["Si", 0.6667, 0.5, 0.1072], ["Si", 0.8333, 0.8333, 0.1072], ["Si", 0.6667, 1.0, 0.1072], ["Si", 0.8333, 0.3333, 0.1072], ["Si", 0.0, 0.6667, 0.1072], ["Si", 0.0, 0.1667, 0.1072], ["C", 0.1667, 0.6667, 0.1206], ["C", 0.3333, 0.0, 0.1206], ["C", 0.1667, 0.1667, 0.1206], ["C", 0.3333, 0.5, 0.1206], ["C", 0.5, 0.8333, 0.1206], ["C", 0.5, 0.3333, 0.1206], ["C", 0.6667, 0.6667, 0.1206], ["C", 0.8333, 0.0, 0.1206], ["C", 0.6667, 0.1667, 0.1206], ["C", 0.8333, 0.5, 0.1206], ["C", 0.0, 0.8333, 0.1206], ["C", 0.0, 0.3333, 0.1206], ["Si", 0.1667, 0.6667, 0.1608], ["Si", 0.3333, 0.0, 0.1608], ["Si", 0.1667, 0.1667, 0.1608], ["Si", 0.3333, 0.5, 0.1608], ["Si", 0.5, 0.8333, 0.1608], ["Si", 0.5, 0.3333, 0.1608], ["Si", 0.6667, 0.6667, 0.1608], ["Si", 0.8333, 0.0, 0.1608], ["Si", 0.6667, 0.1667, 0.1608], ["Si", 0.8333, 0.5, 0.1608], ["Si", 0.0, 0.8333, 0.1608], ["Si", 0.0, 0.3333, 0.1608], ["C", 1.0, 0.5, 0.174], ["C", 0.1667, 0.8333, 0.174], ["C", 0.0, 0.0, 0.174], ["C", 0.1667, 0.3333, 0.174], ["C", 0.3333, 0.6667, 0.174], ["C", 0.3333, 0.1667, 0.174], ["C", 0.5, 0.5, 0.174], ["C", 0.6667, 0.8333, 0.174], ["C", 0.5, 1.0, 0.174], ["C", 0.6667, 0.3333, 0.174], ["C", 0.8333, 0.6667, 0.174], ["C", 0.8333, 0.1667, 0.174], ["Si", 1.0, 0.5, 0.2143], ["Si", 0.1667, 0.8333, 0.2143], ["Si", 0.0, 0.0, 0.2143], ["Si", 0.1667, 0.3333, 0.2143], ["Si", 0.3333, 0.6667, 0.2143], ["Si", 0.3333, 0.1667, 0.2143], ["Si", 0.5, 0.5, 0.2143], ["Si", 0.6667, 0.8333, 0.2143], ["Si", 0.5, 1.0, 0.2143], ["Si", 0.6667, 0.3333, 0.2143], ["Si", 0.8333, 0.6667, 0.2143], ["Si", 0.8333, 0.1667, 0.2143], ["C", 0.1667, 0.6667, 0.2278], ["C", 0.3333, 0.0, 0.2278], ["C", 0.1667, 0.1667, 0.2278], ["C", 0.3333, 0.5, 0.2278], ["C", 0.5, 0.8333, 0.2278], ["C", 0.5, 0.3333, 0.2278], ["C", 0.6667, 0.6667, 0.2278], ["C", 0.8333, 0.0, 0.2278], ["C", 0.6667, 0.1667, 0.2278], ["C", 0.8333, 0.5, 0.2278], ["C", 0.0, 0.8333, 0.2278], ["C", 0.0, 0.3333, 0.2278], ["H", 0.1667, 0.6667, 0.2505], ["H", 0.3333, 0.0, 0.2505], ["H", 0.1667, 0.1667, 0.2505], ["H", 0.3333, 0.5, 0.2505], ["H", 0.5, 0.8333, 0.2505], ["H", 0.5, 0.3333, 0.2505], ["H", 0.6667, 0.6667, 0.2505], ["H", 0.8333, 0.0, 0.2505], ["H", 0.6667, 0.1667, 0.2505], ["H", 0.8333, 0.5, 0.2505], ["H", 0.0, 0.8333, 0.2505], ["H", 0.0, 0.3333, 0.2505], ["P", 0.1614, 0.6581, 0.6293], ["O", 0.7745, 0.45, 0.8134], ["O", 0.9986, 0.4616, 0.7473], ["O", 0.4704, 0.3067, 0.6615], ["P", 0.3635, 0.448, 0.9445], ["O", 0.6938, 0.9416, 0.6779], ["O", 0.0454, 0.7857, 0.7748], ["Zr", 0.9272, 0.6923, 0.8923], ["P", 0.4149, 0.7407, 0.7427], ["O", 0.1753, 0.4009, 0.6824], ["O", 0.0058, 0.0049, 0.9646], ["O", 0.8315, 0.2404, 0.774], ["O", 0.1586, 0.3441, 0.6181], ["O", 0.4051, 0.8498, 0.6602], ["O", 0.7599, 0.3177, 0.9149], ["O", 0.9589, 0.5368, 0.8748], ["Zr", 0.6542, 0.501, 0.6444], ["O", 0.547, 0.4536, 0.83], ["O", 0.5059, 0.2434, 0.8847], ["O", 0.0579, 0.328, 0.8897], ["O", 0.8265, 0.5659, 0.7383], ["O", 0.675, 0.8504, 0.6185], ["O", 0.3172, 0.1795, 0.6183], ["O", 0.5932, 0.6354, 0.6643], ["O", 0.0784, 0.6494, 0.8217], ["O", 0.0028, 0.122, 0.8562], ["Zr", 0.0552, 0.6797, 0.7424], ["O", 0.0078, 0.5178, 0.9684], ["Zr", 0.7852, 0.2525, 0.8141], ["O", 0.3036, 0.4124, 0.8487], ["O", 0.363, 0.9963, 0.8618], ["O", 0.538, 0.8881, 0.7469], ["O", 0.2155, 0.3579, 0.9627], ["Zr", 0.7688, 0.1667, 0.6901], ["Zr", 0.0397, 0.3607, 0.6503], ["O", 0.7411, 0.5218, 0.6872], ["P", 0.8816, 0.3039, 0.7437], ["O", 0.7238, 0.5657, 0.9083], ["Zr", 0.1486, 0.0646, 0.9328], ["O", 0.069, 0.8868, 0.9131], ["O", 0.1421, 0.6143, 0.6595], ["P", 0.7309, 0.5785, 0.7159], ["O", 0.5818, 0.1152, 0.6685], ["P", 0.8737, 0.0034, 0.8376], ["O", 0.5864, 0.1863, 0.8376], ["O", 0.6195, 0.8186, 0.906], ["O", 0.2043, 0.1847, 0.8908], ["P", 0.3327, 0.1816, 0.651], ["O", 0.6445, 0.8228, 0.965], ["O", 0.6516, 0.3535, 0.9641], ["P", 0.4644, 0.1687, 0.8565], ["P", 0.4599, 0.0034, 0.651], ["P", 0.3719, 0.358, 0.8288], ["O", 0.3303, 0.0312, 0.6558], ["P", 0.6597, 0.4885, 0.8041], ["O", 0.8623, 0.342, 0.6691], ["Zr", 0.6102, 0.3734, 0.9225], ["O", 0.4907, 0.5132, 0.9666], ["O", 0.0256, 0.5189, 0.6154], ["O", 0.8501, 0.186, 0.9627], ["O", 0.7921, 0.7513, 0.7137], ["O", 0.9267, 0.8649, 0.6691], ["P", 0.9496, 0.8579, 0.7006], ["O", 0.5046, 0.4975, 0.6171], ["Zr", 0.4791, 0.8029, 0.9418], ["Zr", 0.0983, 0.5339, 0.8507], ["O", 0.8784, 0.6615, 0.9651], ["Zr", 0.877, 0.2378, 0.9219], ["O", 0.3887, 0.3397, 0.9281], ["O", 0.4101, 0.9014, 0.9081], ["O", 0.2025, 0.1585, 0.6676], ["O", 0.9719, 0.0964, 0.912], ["O", 0.0439, 0.79, 0.7077], ["Zr", 0.4191, 0.442, 0.757], ["O", 0.9308, 0.9388, 0.8173], ["O", 0.7411, 0.083, 0.8914], ["O", 0.3241, 0.3411, 0.7982], ["O", 0.3714, 0.5667, 0.9263], ["O", 0.6674, 0.3492, 0.6183], ["O", 0.2738, 0.7309, 0.8677], ["O", 0.0304, 0.6349, 0.9245], ["O", 0.4989, 0.9752, 0.9644], ["O", 0.5372, 0.9006, 0.8627], ["O", 0.1588, 0.7937, 0.6181], ["Zr", 0.9576, 0.7405, 0.8133], ["O", 0.42, 0.6743, 0.7134], ["P", 0.0162, 0.656, 0.9551], ["O", 0.7832, 0.0619, 0.8253], ["O", 0.2664, 0.2976, 0.735], ["Zr", 0.8505, 0.9746, 0.6435], ["O", 0.947, 0.1552, 0.6713], ["O", 0.1467, 0.7976, 0.967], ["O", 0.0014, 0.9961, 0.6167], ["O", 0.4065, 0.6209, 0.7641], ["O", 0.0078, 0.002, 0.7154], ["P", 0.068, 0.1891, 0.8864], ["Zr", 0.1246, 0.224, 0.703], ["O", 0.3568, 0.2024, 0.8394], ["O", 0.9517, 0.7758, 0.8552], ["O", 0.3011, 0.6643, 0.6166], ["P", 0.3891, 0.8769, 0.8766], ["O", 0.9679, 0.3471, 0.8307], ["O", 0.7396, 0.6521, 0.8014], ["O", 0.7684, 0.8939, 0.8621], ["O", 0.7461, 0.2686, 0.7266], ["O", 0.3253, 0.6757, 0.9688], ["O", 0.576, 0.4048, 0.7785], ["O", 0.2638, 0.7301, 0.744], ["O", 0.5764, 0.5192, 0.7267], ["P", 0.6698, 0.9261, 0.8825], ["O", 0.8553, 0.1618, 0.6197], ["Zr", 0.5171, 0.7493, 0.6762], ["O", 0.9437, 0.2223, 0.7266], ["O", 0.4977, 0.0182, 0.619], ["O", 0.3046, 0.1253, 0.9643], ["O", 0.8168, 0.6526, 0.6188]]}, "definitions": "The barrier for holes is the channel's valence edge less the insulator's, and that for electrons is the insulator's conduction edge less the channel's. By our own rule, the glass's valence edge passes over one filled level for every 20 anions, which in oxides usually puts it 0.2 to 0.7 eV under the highest, and with nitrogen can put it further. Its conduction edge passes over up to as many empty levels that are spread over fewer than ten atoms.", "run_times": ["r²SCAN and HSE06 on the channel's crystal (8 atoms): 8 s on 16 vCPUs (Intel Xeon).", "melt, quench and vibrations of the glass with PET-MAD, 6 runs (104 atoms): 822 to 900 s each on 4 vCPUs (Intel Xeon).", "r²SCAN relaxation of the glass in the DFT code, 6 runs (104 atoms): 122 to 902 s each on 16 vCPUs (AMD EPYC, Intel Xeon).", "levels of the glass in the DFT code, once with HSE06 and twice with dielectric-dependent PBE0, 6 runs (104 atoms): 188 to 591 s each on 16 vCPUs (AMD EPYC, Intel Xeon).", "melt and quench of the insulator on the channel with PET-MAD, 10 runs (284 atoms): 735 to 1,590 s each on 16 vCPUs (AMD EPYC, Intel Xeon).", "r²SCAN relaxation of the stack in the DFT code, 10 runs (380 atoms): 234 to 702 s each on 16 vCPUs (AMD EPYC, Intel Xeon)."]}